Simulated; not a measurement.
{"formula": "Ta3Nb4In", "space_group": "P4/mmm", "property": "plasma frequency and Fermi velocity", "method": {"name": "r²SCAN", "program": "The DFT code and BoltzTraP2 26.3.1", "known_error": "In our tests on 28 metals, its plasma frequencies missed the measured ones by 13% in the median and were mostly too high, most of all in the magnets Fe and FeSn, at 1.7 and 2.6 times the measured."}, "notes": ["BoltzTraP2 interpolated the bands from 354 irreducible k-points. The sums over the Fermi surface are at 300 K, without spin–orbit coupling. The plasma frequency is Drude's, unscreened. All electrons are taken to have one mean free path λ, which isn't calculated. Correlations that make electrons heavier are left out."], "structure": {"cell": {"a": 4.705, "c": 6.658}, "sites": [["Ta", "1a", 0, 0, 0], ["Ta", "1b", 0, 0, 0.5], ["Ta", "1c", 0.5, 0.5, 0], ["Nb", "4i", 0, 0.5, 0.239], ["In", "1d", 0.5, 0.5, 0.5]], "relaxed_in": "r²SCAN", "starting_structure": "a calculated one from the Alexandria database"}, "values": {"plasma_frequency_eV": 4.8, "rms_fermi_velocity_1e5_m_per_s": 4.03, "resistivity_times_mean_free_path_1e-16_ohm_m2": 9.11, "lowest_plasma_frequency_eV": 4.68, "highest_plasma_frequency_eV": 5.01, "resistivity_times_mean_free_path_along_best_axis_1e-16_ohm_m2": 8.79, "resistivity_times_mean_free_path_along_worst_axis_1e-16_ohm_m2": 9.28}, "ground_state": {"method": "r²SCAN", "program": "dft", "energy_above_hull_meV_per_atom": 66, "magnetic_order": "none"}, "notes_on_the_results": {"notes": ["The plasma frequency is 4.68 eV in the ab plane and 5.01 along c, with a root mean square of 4.80. On their own k-mesh, these sums have 1.00 states per eV and atom at the Fermi level.", "The resistivity times λ is 9.28 × 10⁻¹⁶ Ω m² in the ab plane and 8.79 along c, with a harmonic mean of 9.11."]}, "run_times": {"this_property": ["r²SCAN single point with band energies, 2 runs (8 atoms, 294 k-points): 15 s (bands at 60 k-points) and 18 s (bands at 144 k-points) on 4 vCPUs (AMD EPYC).", "r²SCAN single point with band energies, 3 runs (8 atoms, 294 k-points): from 10 s (bands at 354 k-points) to 11 s (bands at 320 k-points) on 16 vCPUs (AMD EPYC), summing to 31 s.", "BoltzTraP2, band interpolation and Boltzmann transport, 3 runs (8 atoms, 7 bands): from 5 s (60 irreducible k-points) to 7 s (354 irreducible k-points) on 4 vCPUs (AMD EPYC), summing to 18 s.", "Together these used 12 vCPU-minutes."]}}